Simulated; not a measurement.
{"subject": "A step of wet etching: the Si–Si bond of SiH₂(OH)–Si(OH)₃, attacked in water by HF₂⁻, with 3 further water molecules", "context": "The cluster is a free molecule that stands for one site of silicon, with no lattice to hold it. The etchant is met in buffered and dilute HF. Clusters and etchants are crossed systematically, so this needn't be a workable etch, and one step's rate isn't a film's etch rate.", "cluster_smiles": "O[SiH2:1][Si:2](O)(O)O", "etchant_smiles": "[F-:3].F", "numbered_atoms": "1 is the centre, 2 leaves it, and 3 or an atom like it attacks. Protons on N, O, S and halogens are free to move, so the names are of the starting forms.", "total_charge": -1, "method": {"search": "A learned potential (OrbMol-v2), with a correction for the solvent that we fitted to DFT, searched at random for the complexes, intermediates and saddles, with protons passing directly or by way of the other molecules. It kept only paths on which the named etchant breaks the named bond, though a water may bind the centre too, and which leave the cluster's other bonds whole. So an attack by another of the molecules, on another bond or on a capping group may be faster. Most of that search ran on a quicker network that we taught to copy the potential, which then refined the lowest. All structures are closed shells, so no path by way of radicals, or of the solid's own electrons and holes, was searched.", "structures_and_vibrations": "B3LYP-D4 in PySCF, in a C-PCM continuum of water with SMD's radii (but at least 2 Å for metals), then converged the lowest candidates, followed each saddle downhill to both its ends by relaxations in short steps, and gave the vibrations, by differences of its forces. Its basis is def2-SVP on H to F, and def2-TZVP on heavier atoms without the main groups' f functions, with diffuse functions on N, chalcogens and halogens. Every structure, vibration and energy here is from DFT or beyond. ", "energies": "Final energies are single points by PySCF, in the def2-TZVPD basis with density fitting, in SMD's continuum of water at 25 °C, with SMD18's radii for Br and I and at least 2 Å for each metal. Elements past Kr have def2's scalar-relativistic core potentials, and there is no other relativity, no spin–orbit coupling and no counterpoise correction. The second continuum is C-PCM, with 1.2 times the van der Waals radii (1.32 Å for H, and at least 2.4 Å for metals) and no surface tensions. The values in a vacuum are on the same structures. There most ions with two or more negative charges don't bind their last electrons, which only the basis holds in. CCSD(T) is a composite estimate of its basis limit in a vacuum, with ωB97M-V's solvation energy added: Hartree–Fock in quadruple zeta, MP2's correlation extrapolated from triple and quadruple zeta (both by PySCF), and Psi4's DLPNO-CCSD(T) less its local MP2 in triple zeta, with its normal cut-offs, but for a tight one on pairs and looser ones on triples. The bases are jun-cc-pV(n+d)Z for H, B to F and Al to Cl, cc-pwCVnZ for the d block, and aug-cc-pwCVnZ less its highest diffuse shell for the heavier p block, with core potentials from Cu on. The d block's outer cores and the heavier p block's d shells are correlated, and other cores are frozen. On 14 small reactions of ours, the local approximation was 0.014 eV (0.6% of their mean size) from canonical CCSD(T) on average, and at most 0.04 eV (3%), and bound every complex a little too weakly.", "charges_and_bond_orders": "Charges, Wiberg's bond orders (both in intrinsic atomic orbitals) and frontier levels are ωB97M-V's in SMD. Atoms are numbered by their lines in that point's own structure, and angles are in degrees.", "free_energies": "A free energy adds to each method's energy the zero-point and thermal terms of a rigid rotor and harmonic oscillator, with Grimme's free-rotor entropy for soft modes, at 1 mol/L. Each state is the lowest arrangement that was found for it, with no symmetry number or entropy of conformers, so values are for one bond. Changes of conformer and of hydrogen bonds, the moves of protons away from an intermediate's centre or within the reactants' and products' complexes, and a metal's uptake of water are all taken to be fast.", "barriers_and_rates": "The barrier is the largest rise in free energy along the path, from the separate reactants, their complex, or any intermediate that is reached before that rise's top. B3LYP-D4, with estimated thermal terms, judges which minima off the path are so reached. But where such a minimum seemed deep enough to raise the barrier, and its way in lay within about 30 kJ/mol of that top, ωB97M-V at 25 °C settles it for all methods. Every method's barrier is along the path that is lowest by ωB97M-V, which needn't be its own lowest. Rates are Eyring's, with no tunnelling or recrossing. The continuum is that of pure water at 25 °C at every temperature, which is a rough stand-in for a hot or concentrated bath, and its own entropy is counted in the energy. Bringing molecules together costs a gas's entropy here, so a barrier from the separate reactants probably grows too fast with temperature, by roughly 15 kJ/mol in 100 K, and these rates give no reliable activation energy."}, "known_errors": "These calculations missed their check against measurements, in every method. On 31 measured rates of molecules in water, ωB97M-V's barriers are 13 kJ/mol (17%) off on average, which is over a hundredfold in rate. It orders 49 of 53 clearly different pairs of molecules' rates rightly, but its differences are about as far off as the measured ones are large. Against 19 etch rates of Si, Ge and their compounds, each taken as one site's barrier, it's 27 kJ/mol (30%) off, and orders only 16 of 21 clear pairs rightly, so it doesn't predict selectivities. Its 22 activation energies are 30 kJ/mol (51%) too low on average. No molecule tested an oxidation, fluoride's attack on Si, or any bond of Si or Ge but Si–O, and nothing tested HfO₂, ZrO₂, a low-k film or any III–V compound but AlN. For Si–Si and Si–H bonds, ωB97M-V's barriers are 4 kJ/mol (5%) off on average against five etch rates of silicon, in baths with no oxidant. In our own tests, three new searches in place of the one, with an earlier and less thorough way of following them up, moved 102 barriers by 4 kJ/mol (6%) on average, 13 of them by over 10, and by at most 26. Converging and vibrating the structures again in a triple-zeta basis on every atom moved 21 smaller cases' barriers by 1.2 kJ/mol (1.4%) on average, and by at most 4. The forces leave out the grid's response. Adding it, on a finer grid, moved 34 structures' free energies by 0.3 kJ/mol on average (0.4% of a typical barrier), and by at most 3.", "separate_reactants": {"about": "The zero of every level is the cluster alone at 1 mol/L, and the etchant together with its waters at 1 mol/L, each in the continuum. The etchant's waters are arranged as in a further search, for forms with fewer hydrogen bonds, whose softer vibrations lower the free energy. ", "cluster": {"centre": "Si2", "centre's_charge": 0.78, "centre's_neighbours": [{"atoms": "Si2–Si3", "group": "Si(O)(O)(O), which leaves", "length_ang": 2.342, "bond_order": 0.88, "charge": 1.54}, {"atoms": "Si2–O1", "group": "OH", "length_ang": 1.668, "bond_order": 0.75, "charge": -0.92, "hydrogen_bonds_accepted": 0, "angle_from_the_leaving_atom": 106}, {"atoms": "Si2–H8", "group": "H", "length_ang": 1.488, "bond_order": 0.9, "charge": -0.17, "angle_from_the_leaving_atom": 111}, {"atoms": "Si2–H9", "group": "H", "length_ang": 1.488, "bond_order": 0.9, "charge": -0.18, "angle_from_the_leaving_atom": 111}], "highest_filled_eV": -10.023, "lowest_empty_eV": 0.666}, "etchant_with_its_waters": {"molecules": "HF₂⁻ + 3 H₂O", "highest_filled_eV": -11.33, "imaginary_modes_counted_as_real_per_cm": ["52i"]}}, "mechanism": "associative: the centre takes a new group, and the bond breaks afterwards", "lowest_path_found": [{"point": "the reactants' complex", "molecules": "Si₂H₆O₄ + HF₂⁻ + 3 H₂O", "free_energy_at_25_C_kJ_per_mol": {"ωB97M-V": 13.1, "PBE0-D3(BJ)": 1.7, "r²SCAN-D4": -2.9, "LC-ωPBE-D3(BJ)": 16.6, "CCSD(T)": 17.5, "ωB97M-V in C-PCM": 3.9}, "energy_without_thermal_terms_by_ωB97M-V_kJ_per_mol": -67.9, "centre": "Si2", "centre's_charge": 0.73, "centre's_neighbours": [{"atoms": "Si2–Si3", "group": "Si(O)(O)(O), which leaves", "length_ang": 2.355, "bond_order": 0.85, "charge": 1.53}, {"atoms": "Si2–O1", "group": "OH", "length_ang": 1.667, "bond_order": 0.73, "charge": -0.91, "hydrogen_bonds_accepted": 1, "angle_from_the_leaving_atom": 114}, {"atoms": "Si2–H13", "group": "H", "length_ang": 1.492, "bond_order": 0.9, "charge": -0.18, "angle_from_the_leaving_atom": 110}, {"atoms": "Si2–H14", "group": "H", "length_ang": 1.487, "bond_order": 0.93, "charge": -0.16, "angle_from_the_leaving_atom": 111}]}, {"point": "saddle 1", "what": "Between the two ends of its descents, Si2–F8 forms and H12 moves from F7 to O1.", "unstable_mode_per_cm": "66i", "that_mode_mostly_changes": ["Si2–F8"], "free_energy_at_25_C_kJ_per_mol": {"ωB97M-V": 65.7, "PBE0-D3(BJ)": 59.1, "r²SCAN-D4": 52.8, "LC-ωPBE-D3(BJ)": 69.8, "CCSD(T)": 74.5, "ωB97M-V in C-PCM": 58.9}, "energy_without_thermal_terms_by_ωB97M-V_kJ_per_mol": -19.6, "centre": "Si2", "centre's_charge": 0.7, "centre's_neighbours": [{"atoms": "Si2–Si3", "group": "Si(O)(O)(O), which leaves", "length_ang": 2.352, "bond_order": 0.85, "charge": 1.53}, {"atoms": "Si2–O1", "group": "OH", "length_ang": 1.726, "bond_order": 0.62, "charge": -0.85, "hydrogen_bonds_accepted": 1, "angle_from_the_leaving_atom": 106}, {"atoms": "Si2–F8", "group": "F", "length_ang": 2.733, "bond_order": 0.09, "charge": -0.78, "hydrogen_bonds_accepted": 1, "angle_from_the_leaving_atom": 74}, {"atoms": "Si2–H13", "group": "H", "length_ang": 1.482, "bond_order": 0.92, "charge": -0.16, "angle_from_the_leaving_atom": 115}, {"atoms": "Si2–H14", "group": "H", "length_ang": 1.48, "bond_order": 0.94, "charge": -0.15, "angle_from_the_leaving_atom": 116}], "other_changing_bonds": [{"atoms": "O1–H12", "length_ang": 1.376, "bond_order": 0.28}, {"atoms": "F7–H12", "length_ang": 1.029, "bond_order": 0.53}]}, {"point": "intermediate 1", "what": "an adduct", "molecules": "Si₂H₇O₄F + F⁻ + 3 H₂O", "free_energy_at_25_C_kJ_per_mol": {"ωB97M-V": 9.8, "PBE0-D3(BJ)": 9.9, "r²SCAN-D4": 1.1, "LC-ωPBE-D3(BJ)": 19.3, "CCSD(T)": 17.9, "ωB97M-V in C-PCM": 3.9}, "energy_without_thermal_terms_by_ωB97M-V_kJ_per_mol": -82.6, "centre": "Si2", "centre's_charge": 0.75, "centre's_neighbours": [{"atoms": "Si2–Si3", "group": "Si(O)(O)(O), which leaves", "length_ang": 2.356, "bond_order": 0.85, "charge": 1.52}, {"atoms": "Si2–O1", "group": "OH₂", "length_ang": 2.221, "bond_order": 0.25, "charge": -0.76, "hydrogen_bonds_accepted": 0, "angle_from_the_leaving_atom": 85}, {"atoms": "Si2–F7", "group": "F", "length_ang": 1.723, "bond_order": 0.46, "charge": -0.63, "hydrogen_bonds_accepted": 1, "angle_from_the_leaving_atom": 100}, {"atoms": "Si2–H13", "group": "H", "length_ang": 1.479, "bond_order": 0.91, "charge": -0.18, "angle_from_the_leaving_atom": 119}, {"atoms": "Si2–H14", "group": "H", "length_ang": 1.479, "bond_order": 0.92, "charge": -0.17, "angle_from_the_leaving_atom": 119}]}, {"point": "saddle 2", "what": "Between the two ends of its descents, Si2–F7 forms.", "unstable_mode_per_cm": "153i", "that_mode_mostly_changes": ["Si2–F7"], "free_energy_at_25_C_kJ_per_mol": {"ωB97M-V": 80.1, "PBE0-D3(BJ)": 89.1, "r²SCAN-D4": 76.8, "LC-ωPBE-D3(BJ)": 94.5, "CCSD(T)": 96.8, "ωB97M-V in C-PCM": 77.2}, "energy_without_thermal_terms_by_ωB97M-V_kJ_per_mol": -12.4, "centre": "Si2", "centre's_charge": 0.87, "centre's_neighbours": [{"atoms": "Si2–Si3", "group": "Si(O)(O)(O), which leaves", "length_ang": 2.353, "bond_order": 0.84, "charge": 1.45}, {"atoms": "Si2–O1", "group": "OH₂", "length_ang": 2.077, "bond_order": 0.3, "charge": -0.71, "hydrogen_bonds_accepted": 0, "angle_from_the_leaving_atom": 94}, {"atoms": "Si2–F7", "group": "F", "length_ang": 2.249, "bond_order": 0.16, "charge": -0.71, "hydrogen_bonds_accepted": 1, "angle_from_the_leaving_atom": 78}, {"atoms": "Si2–F8", "group": "F", "length_ang": 1.757, "bond_order": 0.44, "charge": -0.64, "hydrogen_bonds_accepted": 1, "angle_from_the_leaving_atom": 89}, {"atoms": "Si2–H13", "group": "H", "length_ang": 1.481, "bond_order": 0.86, "charge": -0.21, "angle_from_the_leaving_atom": 155}, {"atoms": "Si2–H14", "group": "H", "length_ang": 1.51, "bond_order": 0.83, "charge": -0.25, "angle_from_the_leaving_atom": 102}]}, {"point": "intermediate 2", "what": "an adduct", "molecules": "Si₂H₇O₄F₂⁻ + 3 H₂O", "free_energy_at_25_C_kJ_per_mol": {"ωB97M-V": 49.7, "PBE0-D3(BJ)": 58.7, "r²SCAN-D4": 49.4, "LC-ωPBE-D3(BJ)": 66.7, "CCSD(T)": 63.7, "ωB97M-V in C-PCM": 42.2}, "energy_without_thermal_terms_by_ωB97M-V_kJ_per_mol": -42.0, "centre": "Si2", "centre's_charge": 1.06, "centre's_neighbours": [{"atoms": "Si2–Si3", "group": "Si(O)(O)(O), which leaves", "length_ang": 2.461, "bond_order": 0.76, "charge": 1.3}, {"atoms": "Si2–O1", "group": "OH₂", "length_ang": 2.071, "bond_order": 0.32, "charge": -0.72, "hydrogen_bonds_accepted": 0, "angle_from_the_leaving_atom": 89}, {"atoms": "Si2–F7", "group": "F", "length_ang": 1.753, "bond_order": 0.43, "charge": -0.63, "hydrogen_bonds_accepted": 1, "angle_from_the_leaving_atom": 93}, {"atoms": "Si2–F8", "group": "F", "length_ang": 1.747, "bond_order": 0.41, "charge": -0.69, "hydrogen_bonds_accepted": 0, "angle_from_the_leaving_atom": 176}, {"atoms": "Si2–H13", "group": "H", "length_ang": 1.513, "bond_order": 0.75, "charge": -0.29, "angle_from_the_leaving_atom": 91}, {"atoms": "Si2–H14", "group": "H", "length_ang": 1.512, "bond_order": 0.75, "charge": -0.29, "angle_from_the_leaving_atom": 91}]}, {"point": "saddle 3", "what": "Between the two ends of its descents, Si2–Si3 breaks.", "unstable_mode_per_cm": "47i", "that_mode_mostly_changes": ["Si2–Si3"], "free_energy_at_25_C_kJ_per_mol": {"ωB97M-V": 82.7, "PBE0-D3(BJ)": 100.7, "r²SCAN-D4": 93.6, "LC-ωPBE-D3(BJ)": 119.2, "CCSD(T)": 102.2, "ωB97M-V in C-PCM": 76.2}, "energy_without_thermal_terms_by_ωB97M-V_kJ_per_mol": -10.8, "centre": "Si2", "centre's_charge": 1.38, "centre's_neighbours": [{"atoms": "Si2–Si3", "group": "Si(O)(O)(O), which leaves", "length_ang": 3.367, "bond_order": 0.21, "charge": 0.92}, {"atoms": "Si2–O1", "group": "OH₂", "length_ang": 2.01, "bond_order": 0.35, "charge": -0.73, "hydrogen_bonds_accepted": 0, "angle_from_the_leaving_atom": 85}, {"atoms": "Si2–F7", "group": "F", "length_ang": 1.695, "bond_order": 0.5, "charge": -0.66, "hydrogen_bonds_accepted": 0, "angle_from_the_leaving_atom": 92}, {"atoms": "Si2–F8", "group": "F", "length_ang": 1.661, "bond_order": 0.54, "charge": -0.63, "hydrogen_bonds_accepted": 0, "angle_from_the_leaving_atom": 172}, {"atoms": "Si2–H13", "group": "H", "length_ang": 1.469, "bond_order": 0.84, "charge": -0.23, "angle_from_the_leaving_atom": 78}, {"atoms": "Si2–H14", "group": "H", "length_ang": 1.469, "bond_order": 0.84, "charge": -0.23, "angle_from_the_leaving_atom": 70}]}, {"point": "intermediate 3", "what": "an intermediate with the bond broken and a new group on the centre", "molecules": "SiH₄OF₂ + SiH₃O₃⁻ + 3 H₂O", "free_energy_at_25_C_kJ_per_mol": {"ωB97M-V": 61.5, "PBE0-D3(BJ)": 78.2, "r²SCAN-D4": 65.2, "LC-ωPBE-D3(BJ)": 97.9, "CCSD(T)": 79.9, "ωB97M-V in C-PCM": 52.2}, "energy_without_thermal_terms_by_ωB97M-V_kJ_per_mol": -25.0, "centre": "Si2", "centre's_charge": 1.46, "centre's_neighbours": [{"atoms": "Si2–Si3", "group": "Si(O)(O)(O), which leaves", "length_ang": 5.183, "bond_order": 0, "charge": 0.81}, {"atoms": "Si2–O1", "group": "OH₂", "length_ang": 1.73, "bond_order": 0.58, "charge": -0.75, "hydrogen_bonds_accepted": 0, "angle_from_the_leaving_atom": 26}, {"atoms": "Si2–F7", "group": "F", "length_ang": 1.76, "bond_order": 0.44, "charge": -0.65, "hydrogen_bonds_accepted": 1, "angle_from_the_leaving_atom": 101}, {"atoms": "Si2–F8", "group": "F", "length_ang": 1.718, "bond_order": 0.48, "charge": -0.67, "hydrogen_bonds_accepted": 0, "angle_from_the_leaving_atom": 75}, {"atoms": "Si2–H13", "group": "H", "length_ang": 1.481, "bond_order": 0.86, "charge": -0.24, "angle_from_the_leaving_atom": 96}, {"atoms": "Si2–H14", "group": "H", "length_ang": 1.479, "bond_order": 0.86, "charge": -0.23, "angle_from_the_leaving_atom": 138}]}, {"point": "saddle 4", "what": "Between the two ends of its descents, H12 moves from O1 to O5.", "unstable_mode_per_cm": "515i", "that_mode_mostly_changes": ["O5–H12", "O1–H12"], "free_energy_at_25_C_kJ_per_mol": {"ωB97M-V": 59.1, "PBE0-D3(BJ)": 76.5, "r²SCAN-D4": 63.4, "LC-ωPBE-D3(BJ)": 95.6, "CCSD(T)": 78.8, "ωB97M-V in C-PCM": 50.3}, "energy_without_thermal_terms_by_ωB97M-V_kJ_per_mol": -24.3, "note": "By ωB97M-V, with the thermal terms, it lies under a neighbouring minimum, and so is no barrier from that side.", "centre": "Si2", "centre's_charge": 1.46, "centre's_neighbours": [{"atoms": "Si2–Si3", "group": "Si(O)(O)(O), which leaves", "length_ang": 5.103, "bond_order": 0, "charge": 0.82}, {"atoms": "Si2–O1", "group": "OH₂", "length_ang": 1.716, "bond_order": 0.61, "charge": -0.78, "hydrogen_bonds_accepted": 0, "angle_from_the_leaving_atom": 27}, {"atoms": "Si2–F7", "group": "F", "length_ang": 1.77, "bond_order": 0.43, "charge": -0.65, "hydrogen_bonds_accepted": 1, "angle_from_the_leaving_atom": 102}, {"atoms": "Si2–F8", "group": "F", "length_ang": 1.722, "bond_order": 0.47, "charge": -0.68, "hydrogen_bonds_accepted": 0, "angle_from_the_leaving_atom": 75}, {"atoms": "Si2–H13", "group": "H", "length_ang": 1.482, "bond_order": 0.85, "charge": -0.25, "angle_from_the_leaving_atom": 95}, {"atoms": "Si2–H14", "group": "H", "length_ang": 1.481, "bond_order": 0.86, "charge": -0.24, "angle_from_the_leaving_atom": 140}], "other_changing_bonds": [{"atoms": "O1–H12", "length_ang": 1.178, "bond_order": 0.43}, {"atoms": "O5–H12", "length_ang": 1.236, "bond_order": 0.4}]}, {"point": "intermediate 4", "what": "an intermediate with the bond broken and a new group on the centre", "molecules": "SiH₃OF₂⁻ + SiH₄O₃ + 3 H₂O", "free_energy_at_25_C_kJ_per_mol": {"ωB97M-V": 55.2, "PBE0-D3(BJ)": 76.0, "r²SCAN-D4": 65.9, "LC-ωPBE-D3(BJ)": 94.3, "CCSD(T)": 76.8, "ωB97M-V in C-PCM": 49.0}, "energy_without_thermal_terms_by_ωB97M-V_kJ_per_mol": -39.3, "centre": "Si2", "centre's_charge": 1.44, "centre's_neighbours": [{"atoms": "Si2–Si3", "group": "Si(O)(O)(O), which leaves", "length_ang": 5.099, "bond_order": 0, "charge": 0.84}, {"atoms": "Si2–O1", "group": "OH", "length_ang": 1.678, "bond_order": 0.7, "charge": -0.91, "hydrogen_bonds_accepted": 1, "angle_from_the_leaving_atom": 42}, {"atoms": "Si2–F7", "group": "F", "length_ang": 1.734, "bond_order": 0.46, "charge": -0.68, "hydrogen_bonds_accepted": 0, "angle_from_the_leaving_atom": 121}, {"atoms": "Si2–F8", "group": "F", "length_ang": 1.805, "bond_order": 0.41, "charge": -0.65, "hydrogen_bonds_accepted": 1, "angle_from_the_leaving_atom": 61}, {"atoms": "Si2–H13", "group": "H", "length_ang": 1.488, "bond_order": 0.83, "charge": -0.26, "angle_from_the_leaving_atom": 88}, {"atoms": "Si2–H14", "group": "H", "length_ang": 1.486, "bond_order": 0.85, "charge": -0.25, "angle_from_the_leaving_atom": 137}]}, {"point": "saddle 5", "what": "Between the two ends of its descents, H19 moves from O9 to Si3 and H21 moves from O10 to O9.", "unstable_mode_per_cm": "802i", "that_mode_mostly_changes": ["O9–H21", "O10–H21", "Si3–H19", "O9–H19"], "free_energy_at_25_C_kJ_per_mol": {"ωB97M-V": 62.9, "PBE0-D3(BJ)": 68.5, "r²SCAN-D4": 51.4, "LC-ωPBE-D3(BJ)": 89.7, "CCSD(T)": 83.2, "ωB97M-V in C-PCM": 63.1}, "energy_without_thermal_terms_by_ωB97M-V_kJ_per_mol": -14.8, "centre": "Si2", "centre's_charge": 1.44, "centre's_neighbours": [{"atoms": "Si2–Si3", "group": "Si(O)(O)(O), which leaves", "length_ang": 4.411, "bond_order": 0, "charge": 1.05}, {"atoms": "Si2–O1", "group": "OH", "length_ang": 1.688, "bond_order": 0.68, "charge": -0.88, "hydrogen_bonds_accepted": 1, "angle_from_the_leaving_atom": 51}, {"atoms": "Si2–F7", "group": "F", "length_ang": 1.769, "bond_order": 0.44, "charge": -0.65, "hydrogen_bonds_accepted": 1, "angle_from_the_leaving_atom": 54}, {"atoms": "Si2–F8", "group": "F", "length_ang": 1.769, "bond_order": 0.43, "charge": -0.65, "hydrogen_bonds_accepted": 1, "angle_from_the_leaving_atom": 127}, {"atoms": "Si2–H13", "group": "H", "length_ang": 1.482, "bond_order": 0.86, "charge": -0.24, "angle_from_the_leaving_atom": 137}, {"atoms": "Si2–H14", "group": "H", "length_ang": 1.483, "bond_order": 0.84, "charge": -0.25, "angle_from_the_leaving_atom": 83}], "other_changing_bonds": [{"atoms": "Si3–H19", "length_ang": 2.024, "bond_order": 0.39}, {"atoms": "O9–H19", "length_ang": 1.108, "bond_order": 0.49}, {"atoms": "O9–H21", "length_ang": 1.26, "bond_order": 0.38}, {"atoms": "O10–H21", "length_ang": 1.167, "bond_order": 0.46}]}, {"point": "the products' complex", "molecules": "SiH₃OF₂⁻ + SiH₄O₃ + 3 H₂O", "free_energy_at_25_C_kJ_per_mol": {"ωB97M-V": -137.9, "PBE0-D3(BJ)": -116.5, "r²SCAN-D4": -136.9, "LC-ωPBE-D3(BJ)": -113.7, "CCSD(T)": -131.3, "ωB97M-V in C-PCM": -146.2}, "energy_without_thermal_terms_by_ωB97M-V_kJ_per_mol": -228.7, "centre": "Si2", "centre's_charge": 1.45, "centre's_neighbours": [{"atoms": "Si2–Si3", "group": "SiH(O)(O)(O), which leaves", "length_ang": 4.889, "bond_order": 0, "charge": 1.66}, {"atoms": "Si2–O1", "group": "OH", "length_ang": 1.691, "bond_order": 0.68, "charge": -0.89, "hydrogen_bonds_accepted": 1}, {"atoms": "Si2–F7", "group": "F", "length_ang": 1.812, "bond_order": 0.39, "charge": -0.61, "hydrogen_bonds_accepted": 2}, {"atoms": "Si2–F8", "group": "F", "length_ang": 1.732, "bond_order": 0.47, "charge": -0.68, "hydrogen_bonds_accepted": 0}, {"atoms": "Si2–H13", "group": "H", "length_ang": 1.481, "bond_order": 0.85, "charge": -0.25}, {"atoms": "Si2–H14", "group": "H", "length_ang": 1.482, "bond_order": 0.85, "charge": -0.24}]}], "barrier": {"at_25_C_kJ_per_mol": {"ωB97M-V": 82.7, "PBE0-D3(BJ)": 100.7, "r²SCAN-D4": 96.5, "LC-ωPBE-D3(BJ)": 119.2, "CCSD(T)": 102.2, "ωB97M-V in C-PCM": 77.2}, "range_over_the_methods_kJ_per_mol": 42.0, "that_range_as_percent_of_ωB97M-V's_barrier": 51, "by_ωB97M-V_it_runs": "from the separate reactants to saddle 3", "its_parts_by_ωB97M-V_kJ_per_mol": {"energy_in_a_vacuum": -65.9, "the_continuum": 55.1, "zero_point_energy": 25.9, "thermal_enthalpy": -9.2, "minus_T_times_entropy": 76.7}, "the_same_rise_by_the_structures'_B3LYP-D4_kJ_per_mol": 110.5}, "rates": [{"celsius": 25, "barrier_by_ωB97M-V_kJ_per_mol": 82.7, "log10_of_the_rate_per_second_with_1_mol_per_L_of_etchant": {"ωB97M-V": -1.7, "PBE0-D3(BJ)": -4.8, "r²SCAN-D4": -4.1, "LC-ωPBE-D3(BJ)": -8.1, "CCSD(T)": -5.1, "ωB97M-V in C-PCM": -0.7}, "log10_of_the_dilute_rate_constant_from_the_separate_reactants_by_ωB97M-V_L_per_mol_s": -1.7}, {"celsius": 80, "barrier_by_ωB97M-V_kJ_per_mol": 96.0, "log10_of_the_rate_per_second_with_1_mol_per_L_of_etchant": {"ωB97M-V": -1.3, "PBE0-D3(BJ)": -4.0, "r²SCAN-D4": -2.9, "LC-ωPBE-D3(BJ)": -6.7, "CCSD(T)": -4.2, "ωB97M-V in C-PCM": -0.5}}], "another_path": {"mechanism": "associative: the centre takes a new group, and the bond breaks afterwards", "points": ["the reactants' complex", {"point": "saddle 6", "what": "Between the two ends of its descents, Si2–F7 forms and H18 moves from O11 to F8.", "unstable_mode_per_cm": "92i", "that_mode_mostly_changes": ["Si2–F7"], "free_energy_at_25_C_kJ_per_mol": {"ωB97M-V": 48.7, "PBE0-D3(BJ)": 47.2, "r²SCAN-D4": 42.1, "LC-ωPBE-D3(BJ)": 53.5, "CCSD(T)": 59.0, "ωB97M-V in C-PCM": 38.4}, "energy_without_thermal_terms_by_ωB97M-V_kJ_per_mol": -33.7, "centre": "Si2", "centre's_charge": 0.77, "centre's_neighbours": [{"atoms": "Si2–Si3", "group": "Si(O)(O)(O), which leaves", "length_ang": 2.337, "bond_order": 0.88, "charge": 1.5}, {"atoms": "Si2–O1", "group": "OH", "length_ang": 1.74, "bond_order": 0.6, "charge": -0.91, "hydrogen_bonds_accepted": 1, "angle_from_the_leaving_atom": 97}, {"atoms": "Si2–F7", "group": "F", "length_ang": 2.249, "bond_order": 0.19, "charge": -0.69, "hydrogen_bonds_accepted": 2, "angle_from_the_leaving_atom": 80}, {"atoms": "Si2–H13", "group": "H", "length_ang": 1.482, "bond_order": 0.91, "charge": -0.18, "angle_from_the_leaving_atom": 118}, {"atoms": "Si2–H14", "group": "H", "length_ang": 1.482, "bond_order": 0.91, "charge": -0.17, "angle_from_the_leaving_atom": 119}], "other_changing_bonds": [{"atoms": "F8–H18", "length_ang": 1.026, "bond_order": 0.53}, {"atoms": "O11–H18", "length_ang": 1.382, "bond_order": 0.29}]}, {"point": "intermediate 5", "what": "an adduct", "molecules": "Si₂H₆O₄F⁻ + HF + 3 H₂O", "free_energy_at_25_C_kJ_per_mol": {"ωB97M-V": 35.7, "PBE0-D3(BJ)": 36.0, "r²SCAN-D4": 30.1, "LC-ωPBE-D3(BJ)": 42.5, "CCSD(T)": 44.2, "ωB97M-V in C-PCM": 25.7}, "energy_without_thermal_terms_by_ωB97M-V_kJ_per_mol": -44.4, "centre": "Si2", "centre's_charge": 0.82, "centre's_neighbours": [{"atoms": "Si2–Si3", "group": "Si(O)(O)(O), which leaves", "length_ang": 2.354, "bond_order": 0.86, "charge": 1.47}, {"atoms": "Si2–O1", "group": "OH", "length_ang": 1.839, "bond_order": 0.47, "charge": -0.85, "hydrogen_bonds_accepted": 1, "angle_from_the_leaving_atom": 97}, {"atoms": "Si2–F8", "group": "F", "length_ang": 1.863, "bond_order": 0.35, "charge": -0.66, "hydrogen_bonds_accepted": 1, "angle_from_the_leaving_atom": 87}, {"atoms": "Si2–H13", "group": "H", "length_ang": 1.485, "bond_order": 0.9, "charge": -0.19, "angle_from_the_leaving_atom": 120}, {"atoms": "Si2–H14", "group": "H", "length_ang": 1.487, "bond_order": 0.9, "charge": -0.2, "angle_from_the_leaving_atom": 119}]}, {"point": "saddle 7", "what": "Between the two ends of its descents, Si2–Si3 breaks and H15 moves from F7 to O4.", "unstable_mode_per_cm": "86i", "that_mode_mostly_changes": ["Si2–Si3"], "free_energy_at_25_C_kJ_per_mol": {"ωB97M-V": 86.2, "PBE0-D3(BJ)": 91.6, "r²SCAN-D4": 87.2, "LC-ωPBE-D3(BJ)": 111.3, "CCSD(T)": 104.6, "ωB97M-V in C-PCM": 75.9}, "energy_without_thermal_terms_by_ωB97M-V_kJ_per_mol": 2.6, "centre": "Si2", "centre's_charge": 1.29, "centre's_neighbours": [{"atoms": "Si2–Si3", "group": "Si(O)(O)(O), which leaves", "length_ang": 3.032, "bond_order": 0.35, "charge": 0.99}, {"atoms": "Si2–O1", "group": "OH", "length_ang": 1.652, "bond_order": 0.74, "charge": -0.92, "hydrogen_bonds_accepted": 1, "angle_from_the_leaving_atom": 82}, {"atoms": "Si2–F8", "group": "F", "length_ang": 1.675, "bond_order": 0.51, "charge": -0.64, "hydrogen_bonds_accepted": 0, "angle_from_the_leaving_atom": 177}, {"atoms": "Si2–H13", "group": "H", "length_ang": 1.471, "bond_order": 0.87, "charge": -0.2, "angle_from_the_leaving_atom": 79}, {"atoms": "Si2–H14", "group": "H", "length_ang": 1.472, "bond_order": 0.87, "charge": -0.2, "angle_from_the_leaving_atom": 83}], "other_changing_bonds": [{"atoms": "O4–H15", "length_ang": 1.071, "bond_order": 0.57}, {"atoms": "F7–H15", "length_ang": 1.331, "bond_order": 0.25}]}, {"point": "intermediate 6", "what": "an intermediate with the bond broken and a new group on the centre", "molecules": "SiH₃O₃⁻ + SiH₃OF + HF + 3 H₂O", "free_energy_at_25_C_kJ_per_mol": {"ωB97M-V": 72.4, "PBE0-D3(BJ)": 83.7, "r²SCAN-D4": 74.0, "LC-ωPBE-D3(BJ)": 107.0, "CCSD(T)": 87.9, "ωB97M-V in C-PCM": 64.1}, "energy_without_thermal_terms_by_ωB97M-V_kJ_per_mol": -11.3, "centre": "Si2", "centre's_charge": 1.45, "centre's_neighbours": [{"atoms": "Si2–Si3", "group": "Si(O)(O)(O), which leaves", "length_ang": 5.327, "bond_order": 0, "charge": 0.81}, {"atoms": "Si2–O1", "group": "OH", "length_ang": 1.624, "bond_order": 0.82, "charge": -0.91, "hydrogen_bonds_accepted": 1, "angle_from_the_leaving_atom": 28}, {"atoms": "Si2–F8", "group": "F", "length_ang": 1.627, "bond_order": 0.6, "charge": -0.6, "hydrogen_bonds_accepted": 0, "angle_from_the_leaving_atom": 104}, {"atoms": "Si2–H13", "group": "H", "length_ang": 1.475, "bond_order": 0.88, "charge": -0.2, "angle_from_the_leaving_atom": 89}, {"atoms": "Si2–H14", "group": "H", "length_ang": 1.473, "bond_order": 0.89, "charge": -0.19, "angle_from_the_leaving_atom": 135}]}, {"point": "saddle 8", "what": "Between the two ends of its descents, H18 moves from F8 to O9 and H19 moves from O9 to Si3.", "unstable_mode_per_cm": "254i", "that_mode_mostly_changes": ["Si3–H19", "O9–H18", "F8–H18", "O9–H19"], "free_energy_at_25_C_kJ_per_mol": {"ωB97M-V": 71.1, "PBE0-D3(BJ)": 72.9, "r²SCAN-D4": 61.5, "LC-ωPBE-D3(BJ)": 95.7, "CCSD(T)": 87.4, "ωB97M-V in C-PCM": 65.1}, "energy_without_thermal_terms_by_ωB97M-V_kJ_per_mol": 4.0, "note": "By ωB97M-V, with the thermal terms, it lies under a neighbouring minimum, and so is no barrier from that side.", "centre": "Si2", "centre's_charge": 1.45, "centre's_neighbours": [{"atoms": "Si2–Si3", "group": "Si(O)(O)(O), which leaves", "length_ang": 4.672, "bond_order": 0, "charge": 1.04}, {"atoms": "Si2–O1", "group": "OH", "length_ang": 1.623, "bond_order": 0.82, "charge": -0.92, "hydrogen_bonds_accepted": 1, "angle_from_the_leaving_atom": 48}, {"atoms": "Si2–F7", "group": "F", "length_ang": 1.628, "bond_order": 0.6, "charge": -0.6, "hydrogen_bonds_accepted": 0, "angle_from_the_leaving_atom": 62}, {"atoms": "Si2–H13", "group": "H", "length_ang": 1.474, "bond_order": 0.89, "charge": -0.2, "angle_from_the_leaving_atom": 121}, {"atoms": "Si2–H14", "group": "H", "length_ang": 1.477, "bond_order": 0.88, "charge": -0.2, "angle_from_the_leaving_atom": 125}], "other_changing_bonds": [{"atoms": "Si3–H19", "length_ang": 2.041, "bond_order": 0.38}, {"atoms": "F8–H18", "length_ang": 1.106, "bond_order": 0.44}, {"atoms": "O9–H18", "length_ang": 1.253, "bond_order": 0.39}, {"atoms": "O9–H19", "length_ang": 1.098, "bond_order": 0.51}]}, "the products' complex"], "barrier_at_25_C_kJ_per_mol": {"ωB97M-V": 86.2, "PBE0-D3(BJ)": 91.6, "r²SCAN-D4": 90.0, "LC-ωPBE-D3(BJ)": 111.3, "CCSD(T)": 104.6, "ωB97M-V in C-PCM": 75.9}}, "net_reaction": {"about": "That bond's reaction with the neutral reagent, between separate molecules in the continuum with no explicit water, each at 1 mol/L but for water, which is pure. Against eight measured equilibria, ωB97M-V's net reactions are 28 kJ/mol (109%) too favourable for the four in which HF replaces a borate's OH, and 6 (47%) off on average for the rest. Against the NBS tables (Wagman et al., J. Phys. Chem. Ref. Data 11, Suppl. 2, 1982), ωB97M-V in SMD hydrates a lone HF 14 kJ/mol (43%) too weakly, and a water 4 kJ/mol (16%) too strongly, which by itself makes the side with HF too high.", "smiles": "F + O[SiH2][Si](O)(O)O >> O[SiH2]F + O[SiH](O)O", "free_energy_at_25_C_kJ_per_mol": {"ωB97M-V": -168.5, "PBE0-D3(BJ)": -146.7, "r²SCAN-D4": -163.2, "LC-ωPBE-D3(BJ)": -152.6, "CCSD(T)": -165.5, "ωB97M-V in C-PCM": -169.9}, "energy_without_thermal_terms_by_ωB97M-V_kJ_per_mol": -161.8}, "other_saddles_or_held_points": {"about": "These are the structures' own B3LYP-D4 energies, with no thermal terms, above the reactants' complex. None is on the paths above.", "list": [{"between": ["intermediate 1", "a side reaction's product"], "is_a_saddle": true, "energy_kJ_per_mol": 64.6, "changing_bonds_ang": ["O–Si 2.72"]}, {"between": ["intermediate 6", "intermediate 4"], "is_a_saddle": true, "energy_kJ_per_mol": 92.3, "changing_bonds_ang": ["Si–F 2.27", "F–H 1.25", "O–H 1.12"]}]}, "starts_in_the_search": 8173, "series": ["SiH₂(OH) bound to a substituted Si, in which what changes is the group that leaves", "SiH₂(OH)–Si(OH)₃ with each etchant"], "structures_ang": {"the separate cluster": ["O -0.403 1.040 -2.103", "Si -0.522 1.294 -0.459", "Si 0.334 -0.631 0.563", "O 1.920 -0.912 0.215", "O 0.405 -0.505 2.205", "O -0.640 -1.862 0.066", "H -0.718 1.735 -2.702", "H -1.938 1.532 -0.065", "H 0.263 2.492 -0.055", "H 2.176 -1.027 -0.712", "H -0.420 -0.385 2.699", "H -0.454 -2.773 0.347"], "the reactants' complex": ["O -1.133 1.543 -0.493", "Si -0.237 1.155 -1.844", "Si 1.103 -0.762 -1.568", "O 1.861 -1.128 -2.994", "O 2.269 -0.528 -0.442", "O 0.206 -2.110 -1.309", "F 0.025 -1.821 2.819", "F -1.170 -2.321 0.901", "O 0.079 2.457 1.783", "O -2.795 -0.291 0.457", "O 1.674 0.227 2.030", "H -1.778 0.856 -0.150", "H -1.142 0.971 -3.016", "H 0.607 2.350 -2.111", "H 2.518 -0.502 -3.333", "H 2.030 -0.223 0.484", "H -0.315 -2.193 -0.466", "H -0.518 -2.058 1.955", "H 0.582 3.258 1.572", "H -0.371 2.206 0.939", "H -3.455 -0.564 -0.198", "H -2.239 -1.095 0.621", "H 1.082 -0.472 2.378", "H 1.118 1.044 1.988"], "saddle 1": ["O -0.501 -0.881 1.916", "Si -1.292 0.624 1.620", "Si -0.763 1.228 -0.591", "O 0.767 1.838 -0.711", "O -1.826 2.372 -1.056", "O -0.879 -0.103 -1.575", "F 1.887 -1.064 2.126", "F -2.592 2.985 1.168", "O 2.736 -0.017 -0.244", "O -1.334 -2.435 -0.111", "O 1.448 -1.150 -2.416", "H 0.865 -0.985 2.050", "H -2.723 0.331 1.874", "H -0.717 1.482 2.679", "H 1.524 1.229 -0.535", "H -2.244 2.745 -0.170", "H -0.033 -0.462 -1.965", "H -0.788 -1.585 1.269", "H 2.538 -0.423 0.628", "H 3.672 0.235 -0.218", "H -1.312 -1.688 -0.753", "H -2.265 -2.703 -0.060", "H 1.802 -0.763 -3.231", "H 2.029 -0.811 -1.696"], "intermediate 1": ["O 0.855 0.811 -1.431", "Si -0.651 -0.807 -1.644", "Si -0.616 -0.881 0.710", "O 0.875 -1.308 1.272", "O -1.102 0.572 1.316", "O -1.588 -2.040 1.355", "F -1.827 -2.024 -1.973", "F -0.005 2.600 0.186", "O 2.891 0.293 0.380", "O -3.826 -2.533 -0.145", "O 2.243 2.674 1.472", "H 0.523 1.582 -0.878", "H -1.372 0.298 -2.315", "H 0.455 -1.431 -2.402", "H 1.651 -0.760 0.998", "H -0.704 1.401 0.915", "H -2.460 -2.199 0.919", "H 1.697 0.550 -0.996", "H 3.832 0.065 0.385", "H 2.805 1.182 0.818", "H -4.499 -1.836 -0.142", "H -3.301 -2.374 -0.956", "H 1.370 2.725 0.987", "H 2.753 3.440 1.168"], "saddle 2": ["O 2.131 -0.672 -0.953", "Si 0.770 -1.064 0.566", "Si -0.093 1.124 0.580", "O -1.731 1.299 0.484", "O 0.270 1.878 2.035", "O 0.533 2.097 -0.637", "F -0.440 -1.010 -1.328", "F -0.481 -1.531 1.708", "O 3.219 1.780 -0.989", "O -2.880 -1.735 -1.472", "O -3.112 -0.971 1.146", "H 1.535 -0.665 -1.725", "H 0.892 -2.451 0.060", "H 1.908 -0.961 1.554", "H -2.297 0.528 0.742", "H 1.200 1.863 2.307", "H 0.179 2.999 -0.704", "H 2.620 0.198 -0.961", "H 3.707 2.010 -0.183", "H 2.303 2.119 -0.845", "H -1.905 -1.484 -1.450", "H -2.899 -2.686 -1.651", "H -3.153 -1.324 0.222", "H -2.276 -1.340 1.493"], "intermediate 2": ["O -0.560 -0.926 1.876", "Si 0.657 -1.423 0.275", "Si -0.193 0.559 -0.909", "O 0.178 1.974 -0.038", "O 0.284 0.879 -2.486", "O -1.882 0.548 -1.059", "F 1.703 -1.884 -1.053", "F 1.187 -2.798 1.215", "O 2.845 -0.163 -2.770", "O -0.006 1.612 2.654", "O -3.125 -0.673 1.029", "H -0.349 -0.035 2.265", "H 1.703 -0.585 0.976", "H -0.520 -2.245 -0.201", "H -0.064 2.830 -0.427", "H 1.217 0.635 -2.684", "H -2.311 1.249 -1.575", "H -1.527 -0.903 1.646", "H 3.539 0.347 -2.324", "H 2.568 -0.843 -2.115", "H 0.871 1.699 3.057", "H 0.114 1.882 1.709", "H -2.816 -0.226 0.203", "H -3.512 -1.512 0.735"], "saddle 3": ["O 0.293 -1.635 1.132", "Si 1.516 -1.993 -0.422", "Si 0.321 0.916 -1.627", "O -0.002 2.309 -0.609", "O 0.498 1.817 -3.103", "O -1.356 0.444 -1.747", "F 2.511 -2.209 -1.777", "F 1.904 -3.449 0.277", "O -1.256 1.653 1.730", "O 0.900 0.371 2.794", "O -2.152 -0.774 0.484", "H -0.650 -1.406 0.899", "H 2.397 -1.007 0.218", "H 0.264 -2.223 -1.155", "H 0.798 2.804 -0.372", "H 0.985 1.326 -3.781", "H -1.969 1.155 -2.004", "H 0.595 -0.924 1.767", "H -1.752 0.851 1.472", "H -0.832 1.944 0.881", "H 0.143 0.929 2.475", "H 1.699 0.846 2.519", "H -1.959 -0.362 -0.405", "H -2.894 -1.383 0.355"], "intermediate 3": ["O -1.270 0.348 0.494", "Si -2.540 -0.135 -0.577", "Si 1.553 -0.986 2.486", "O 1.787 0.733 2.304", "O 1.926 -1.291 0.817", "O -0.219 -1.047 2.255", "F -1.872 0.994 -1.750", "F -3.097 -1.211 0.642", "O 0.644 1.957 0.194", "O 0.137 -0.031 -3.290", "O 2.150 0.336 -1.408", "H -0.896 -0.268 1.275", "H -2.282 -1.255 -1.511", "H -3.796 0.646 -0.541", "H 1.932 1.192 3.144", "H 2.027 -2.232 0.612", "H -0.540 1.058 0.266", "H -0.720 -1.148 3.079", "H 1.081 1.647 1.033", "H 1.204 1.526 -0.501", "H 2.061 -0.312 -0.668", "H -0.622 0.337 -2.787", "H -0.121 -0.943 -3.493", "H 1.471 0.086 -2.075"], "saddle 4": ["O -1.419 0.223 0.215", "Si -2.302 -0.595 -1.007", "Si 1.046 -0.456 2.841", "O 1.680 -0.954 1.304", "O -0.677 -0.690 2.320", "O 1.042 1.251 2.515", "F -1.544 0.468 -2.203", "F -2.994 -1.600 0.208", "O 0.378 2.091 0.012", "O 0.833 -0.422 -3.173", "O 2.338 0.434 -0.995", "H -1.102 -0.239 1.251", "H -1.674 -1.764 -1.668", "H -3.627 -0.050 -1.382", "H 2.061 -1.845 1.316", "H -1.337 -0.565 3.022", "H -0.775 0.976 -0.003", "H 1.674 1.753 3.049", "H 0.634 1.931 0.957", "H 1.104 1.635 -0.479", "H 2.121 -0.121 -0.209", "H 0.741 -1.382 -3.266", "H -0.051 -0.113 -2.875", "H 1.852 0.033 -1.751"], "intermediate 4": ["O -1.695 0.760 -0.274", "Si -2.029 -0.359 -1.480", "Si 1.208 0.173 2.424", "O 1.746 -0.662 0.812", "O -0.483 0.132 2.089", "O 1.441 1.757 1.798", "F -2.269 0.917 -2.631", "F -1.810 -1.735 -0.333", "O 0.275 2.630 -0.550", "O 0.497 -2.881 0.252", "O 1.792 0.590 -1.488", "H -1.324 0.415 0.574", "H -0.895 -0.902 -2.275", "H -3.430 -0.817 -1.665", "H 1.311 -1.560 0.630", "H -0.966 -0.520 2.619", "H 0.694 2.453 0.326", "H 2.248 2.198 2.103", "H 1.247 1.398 -1.289", "H -0.529 2.055 -0.526", "H 1.747 -0.154 -0.069", "H 0.365 -3.451 1.026", "H -0.397 -2.511 0.042", "H 1.258 0.074 -2.113"], "saddle 5": ["O 0.668 -1.173 0.646", "Si -0.289 -1.307 2.031", "Si -1.489 -0.368 -2.109", "O -0.350 -1.669 -1.883", "O -2.722 -1.005 -1.131", "O -2.206 -0.712 -3.624", "F -1.596 -2.084 1.128", "F 0.995 -0.538 2.974", "O 0.069 2.218 -1.317", "O 1.759 1.140 0.048", "O 1.806 1.985 2.562", "H 0.265 -1.479 -0.202", "H -0.160 -2.522 2.870", "H -1.195 -0.181 2.364", "H 0.481 -1.540 -2.365", "H -2.407 -1.365 -0.276", "H -1.967 -0.076 -4.314", "H 1.379 0.227 0.261", "H -0.551 1.370 -1.669", "H 0.478 2.592 -2.116", "H 0.966 1.691 -0.607", "H 1.837 1.587 0.943", "H 2.690 2.124 2.936", "H 1.537 1.083 2.853"], "the products' complex": ["O 1.219 2.149 -0.230", "Si -0.318 2.794 0.053", "Si -1.168 -1.694 1.795", "O -2.176 -0.579 1.126", "O -0.758 -2.865 0.718", "O 0.159 -0.984 2.444", "F -0.996 1.201 -0.479", "F 0.327 4.318 0.563", "O -0.272 -0.230 -2.646", "O 1.011 -2.115 -1.199", "O 2.034 -0.313 0.667", "H 1.484 -2.757 -1.750", "H -0.953 2.563 1.372", "H -1.039 3.422 -1.079", "H -1.780 0.104 0.537", "H -0.119 -2.649 -0.010", "H 1.745 0.563 0.316", "H -0.572 0.334 -1.898", "H 1.932 2.781 -0.055", "H 0.895 -0.710 1.823", "H -1.930 -2.345 2.871", "H -1.087 -0.540 -3.071", "H 1.814 -0.956 -0.044", "H 0.550 -1.493 -1.824"], "saddle 6": ["O 0.678 2.497 -0.756", "Si 0.999 1.336 0.499", "Si -1.228 0.766 0.924", "O -1.327 -0.301 2.177", "O -2.087 2.143 1.246", "O -1.928 -0.005 -0.374", "F 1.278 -0.226 2.093", "F 3.390 -2.740 -0.407", "O -0.808 -2.513 -0.764", "O -1.319 1.674 -2.433", "O 1.378 -2.493 0.893", "H 1.452 2.904 -1.176", "H 1.838 0.354 -0.227", "H 1.741 2.146 1.494", "H -0.400 -0.497 2.459", "H -3.054 2.093 1.306", "H -1.840 0.508 -1.220", "H 2.530 -2.621 0.141", "H -0.513 -2.562 -1.686", "H -1.243 -1.632 -0.684", "H -0.954 1.230 -3.213", "H -0.533 2.038 -1.951", "H 1.363 -1.607 1.365", "H 0.588 -2.493 0.295"], "intermediate 5": ["O 1.735 -1.037 -1.956", "Si 0.849 -1.396 -0.385", "Si -0.206 0.696 -0.155", "O -1.809 0.641 -0.553", "O -0.040 1.345 1.363", "O 0.486 1.807 -1.183", "F 0.488 -0.917 -3.967", "F -0.063 -1.908 1.157", "O 3.132 1.406 -1.845", "O -1.242 -0.520 3.030", "O -3.476 -0.166 1.456", "H 1.049 -0.963 -3.058", "H 0.149 -2.508 -1.075", "H 2.120 -1.644 0.346", "H -2.451 0.348 0.144", "H -0.421 0.824 2.104", "H 0.105 2.699 -1.216", "H 2.349 -0.271 -1.924", "H 3.692 1.522 -1.063", "H 2.244 1.730 -1.574", "H -0.771 -1.187 2.471", "H -1.091 -0.771 3.954", "H -2.800 -0.295 2.162", "H -4.029 0.567 1.767"], "saddle 7": ["O 2.349 1.221 -0.678", "Si 2.253 0.502 -2.163", "Si -0.371 -0.511 -1.031", "O -1.198 0.989 -0.374", "O -1.791 -1.357 -1.443", "O -0.113 -1.360 0.430", "F 0.436 2.677 0.107", "F 3.728 0.983 -2.793", "O -3.048 0.718 1.489", "O -2.073 -1.690 2.250", "O 2.347 -0.553 1.440", "H -3.929 0.600 1.102", "H 2.485 -0.950 -2.166", "H 1.362 1.122 -3.158", "H -0.522 1.782 -0.125", "H -2.122 -1.174 -2.335", "H 0.759 -1.161 0.846", "H 1.606 1.832 -0.366", "H -1.920 0.902 0.327", "H 2.480 0.101 0.713", "H -1.310 -1.615 1.616", "H -1.673 -1.682 3.133", "H -2.796 -0.174 1.847", "H 3.060 -1.201 1.329"], "intermediate 6": ["O -1.743 0.526 0.748", "Si -3.056 0.138 -0.126", "Si 1.760 -0.981 1.857", "O 1.676 0.739 2.112", "O 2.482 -0.770 0.284", "O 0.094 -1.249 1.281", "F 0.348 -0.087 -3.037", "F -2.775 0.416 -1.705", "O 0.328 2.394 0.428", "O -0.359 -2.193 -1.345", "O 1.699 1.061 -1.464", "H -1.022 -0.158 0.944", "H -3.400 -1.292 -0.019", "H -4.154 1.050 0.240", "H 1.609 0.979 3.048", "H 2.712 -1.606 -0.151", "H -0.538 1.939 0.439", "H -0.354 -1.924 1.814", "H 0.843 1.876 1.100", "H 1.143 1.645 -0.875", "H 2.036 0.357 -0.834", "H 0.947 0.452 -2.333", "H -0.143 -1.849 -0.452", "H -0.134 -1.463 -1.956"], "saddle 8": ["O 1.598 -1.486 -0.434", "Si 2.399 -1.955 0.898", "Si 0.109 1.981 -0.149", "O 1.326 1.264 -1.098", "O 0.623 3.618 -0.125", "O -1.086 2.139 -1.399", "F 2.328 -0.786 2.030", "F -1.979 -1.468 1.616", "O -0.831 0.432 2.412", "O -1.759 -0.186 -2.616", "O -0.893 -2.029 -0.782", "H 0.609 -1.712 -0.559", "H 3.830 -2.099 0.579", "H 1.794 -3.150 1.518", "H 1.478 0.320 -0.889", "H 1.079 3.866 0.693", "H -1.909 2.557 -1.104", "H -1.457 -0.572 1.999", "H -0.488 1.011 1.544", "H -1.449 1.015 2.884", "H -1.234 -0.251 -3.428", "H -1.505 0.686 -2.214", "H -1.350 -1.824 0.066", "H -1.233 -1.372 -1.441"]}, "run_times": ["search by a learned potential (OrbMol-v2) plus a model of solvation (24 atoms): 654 s on 32 vCPUs (AMD EPYC).", "convergence of saddles, with the descents to their ends, by B3LYP-D4 in C-PCM water, in PySCF, 9 runs (24 atoms): 318 to 2,037 s each on 8 vCPUs (AMD EPYC, Intel Xeon).", "relaxation of the lowest candidates by B3LYP-D4 in C-PCM water, in PySCF, 8 runs (24 atoms): 300 to 432 s each on 8 vCPUs (AMD EPYC, Intel Xeon).", "vibrations by B3LYP-D4 in C-PCM water, in PySCF, 16 runs (24 atoms): 484 to 932 s each on 16 vCPUs (AMD EPYC, Intel Xeon).", "def2-TZVPD single points in PySCF, in four functionals in SMD water, and in ωB97M-V also in C-PCM and a vacuum, 21 runs (2 to 24 atoms): 11 to 980 s each on 4 vCPUs (AMD EPYC, Intel Xeon).", "search by a learned potential (OrbMol-v2) plus a model of solvation, 2 runs (12 atoms): 32 to 333 s each on 16 vCPUs (AMD EPYC, Intel Xeon).", "relaxation of the lowest candidates by B3LYP-D4 in C-PCM water, in PySCF, 5 runs (2 to 12 atoms): 12 to 139 s each on 4 vCPUs (AMD EPYC, Intel Xeon).", "vibrations by B3LYP-D4 in C-PCM water, in PySCF, 5 runs (2 to 12 atoms): 7 to 258 s each on 4 vCPUs (AMD EPYC).", "search by a learned potential (OrbMol-v2) plus a model of solvation, 3 runs (2 to 8 atoms): 11 to 155 s each on 4 vCPUs (AMD EPYC)."]}